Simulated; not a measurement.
{"formula": "EuDyAgS3", "space_group": "C2/m", "property": "relaxed structure and formation energy", "method": {"name": "r²SCAN", "program": "our DFT code", "known_error": "On compounds of trivalent lanthanides with 4f in the core in our tests, it missed measured volumes by 1.5% and five formation enthalpies by 0.1 eV per atom on average. Its competing phases and elements may have used any of our builds. Put on one zero, their energies agreed within 0.13 meV per atom in nine of ten, but about one magnetic run in fifty ended in another state."}, "notes": ["A learned potential took the relaxation's first steps, and DFT finished it. No distortion of lower symmetry was looked for, except any that an order of spins or orbitals brings, so the crystal may be unstable against one.", "The hull is built from a list of measured and predicted phases of these elements, in the same method. Most of those were relaxed by a learned potential and then loosely by DFT, which in a few left the potential's cell as it was.", "A label such as S1 counts that element's sites, in the structure's order.", "Our list of phases has no other structure of this formula, so none was compared.", "Dy is calculated as trivalent, with its 4f electrons held in the core, so their moment and levels are left out. Its PAW file is pslibrary's, regenerated with an added f projector that was set by agreement with VASP.", "r²SCAN can choose the wrong magnetic order in a metal."], "caution": "Some of these results are doubtful; see the notes after them.", "structure": {"cell": {"a": 17.222, "b": 3.922, "c": 8.264, "beta": 103.66}, "sites": [["Ag", "4i", 0.0233, 0, 0.7127], ["Eu", "4i", 0.3668, 0, 0.9283], ["Dy", "4i", 0.3348, 0, 0.4108], ["S", "2a", 0, 0, 0], ["S", "2d", 0, 0.5, 0.5], ["S", "4i", 0.1716, 0, 0.3581], ["S", "4i", 0.1816, 0, 0.827]], "relaxed_in": "r²SCAN", "before_relaxation": {"source": "a calculated one from the Open Quantum Materials Database", "space_group": "C2/m", "cell": {"a": 17.238, "b": 3.916, "c": 8.253, "beta": 103.64}, "sites": [["Ag", "4i", 0.0278, 0, 0.7159], ["Eu", "4i", 0.3686, 0, 0.9272], ["Dy", "4i", 0.3341, 0, 0.4087], ["S", "2a", 0, 0, 0], ["S", "2d", 0, 0.5, 0.5], ["S", "4i", 0.1711, 0, 0.3576], ["S", "4i", 0.1839, 0, 0.8314]]}}, "values": {"formation_energy_eV_per_atom": -1.867, "energy_above_hull_meV_per_atom": 18, "band_gap_eV": 0.0, "states_at_fermi_level_per_eV_per_atom": 0.24, "unenhanced_sommerfeld_coefficient_mJ_per_K2_per_mol_of_atoms": 0.57, "density_g_per_cm3": 6.35, "volume_Å3_per_atom": 22.6, "magnetic_order_without_the_4f_moments_of_Dy": "antiferromagnetic", "kind_of_order_is_decided_in_this_method": false, "net_moment_without_the_4f_moments_of_Dy_μB_per_formula_unit": 0.0, "dimensions_of_bonding": 3, "is_polar": false, "nearest_neighbours_Å": {"Ag–S": 2.5, "Dy–S": 2.74, "Eu–S": 2.97}, "neighbours": {"Ag": "5 S (4 at 2.50 to 2.67 and 1 at 3.27 Å), 1 Ag at 3.42 Å and 2 Dy at 3.47 Å", "Eu": "7 S at 2.97 to 3.10 Å", "Dy": "6 S (3 at 2.74, 2 at 2.76 and 1 at 2.77 Å) and 2 Ag at 3.47 Å [DyS₆ octahedron, angles 84 to 97°]", "S1": "2 Ag at 2.50 Å (180° apart) and 4 Eu at 2.97 Å", "S2": "4 Ag at 2.60 Å and 2 Dy at 2.77 Å", "S3": "3 Dy (1 at 2.74 and 2 at 2.76 Å), 2 Eu at 3.02 Å and 1 Ag at 3.27 Å", "S4": "1 Ag at 2.67 Å, 2 Dy at 2.74 Å and 3 Eu (2 at 3.07 and 1 at 3.10 Å)"}, "shortest_distances_of_other_pairs_Å": {"Ag–Eu": 3.68, "Eu–Eu": 3.92, "Dy–Dy": 3.92}, "lowest_mixture_of_other_formulas": [{"formula": "EuDy2S4", "space_group": "Pnma", "share_of_atoms": 0.583, "formation_energy_eV_per_atom": -2.45, "structure_is_from": "the Materials Project"}, {"formula": "Eu3Ag5S6", "space_group": "C2/m", "share_of_atoms": 0.389, "formation_energy_eV_per_atom": -1.172, "structure_is_by_analogy": true}, {"formula": "Ag", "share_of_atoms": 0.028}], "energy_above_that_mixture_meV_per_atom": 18}, "notes_on_the_results": {"notes": ["The states at the Fermi level are averaged over about 0.1 eV. Its bands overlap so little that this average may be what gives it most of them, so they and the Sommerfeld coefficient are only rough.", "Through its 5 S, Ag shares edges with 1 Ag, 4 Eu and 4 Dy, and corners with 5 Ag (Ag–S–Ag 98 to 180°), 1 Eu and 1 Dy. Through its 7 S, Eu shares faces with 2 Eu, edges with 4 Ag, 3 Eu and 4 Dy, and corners with 1 Ag, 2 Eu and 4 Dy. Through its 6 S, Dy shares edges with 4 Ag, 4 Eu and 4 Dy, and corners with 1 Ag, 4 Eu and 1 Dy (Dy–S–Dy 180°).", "The formation energy is relative to fcc Ag, distorted bcc Eu (antiferromagnetic in r²SCAN), hcp Dy (taken without spin, though weak 5d moments would lower that metal by about 20 meV per atom in r²SCAN with 4f frozen) and orthorhombic S₈.", "Holding 4f in the core leaves false steps in formation energy from one lanthanide to the next. The energy above the hull mostly cancels these steps. r²SCAN can make the volume of a compound of divalent Eu 5% too small. A frozen 4f shell overstates the lanthanides' contraction.", "The magnetic order is undecided, since the lowest states are too close to rank with confidence.", "Any gap is under 0.05 eV, as the valence and conduction bands touch or nearly do. r²SCAN puts europium's filled 4f states too high, which often closes a gap. In that functional the crystal's electrons nearly fill whole bands, so the real one may well be a semiconductor."]}, "run_times": {"relaxation_and_ground_state": ["The learned potential PET-OMat, first guess at the structure, which DFT may not use (12 atoms): 7 s on 4 vCPUs (AMD EPYC).", "Our DFT code, r²SCAN single point (12 atoms, 36 k-points, spin-polarised): 28 s on 4 vCPUs (Intel Xeon).", "Our DFT code, r²SCAN single point, 15 runs (spin-polarised): from 13 s (12 atoms, 144 k-points, light settings) to 81 s (24 atoms, 196 k-points) on 16 vCPUs (Intel Xeon), summing to 7.7 min.", "Our DFT code, r²SCAN relaxation (12 atoms, 160 k-points, spin-polarised, 5 steps): 39 s on 16 vCPUs (Intel Xeon).", "Our DFT code, r²SCAN single point with band energies, 3 runs (24 atoms, 196 k-points, spin-polarised): from 59 s (bands at 16 k-points) to 4.1 min (bands at 131 k-points) on 16 vCPUs (Intel Xeon), summing to 6.0 min.", "Together these used 3.9 vCPU-hours."]}}